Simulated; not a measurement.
{"formula": "Zr2Rh5GaB2", "space_group": "P4/mbm", "property": "optical response and colour of a metal", "method": {"name": "r²SCAN", "program": "dft", "known_error": "In our tests on 21 metals, its reflectance near 633 nm missed the measured one by 4 percentage points in the median, but by 19 to 28 in copper, TiN and AuAl₂, and in an earlier test by 38 in VN."}, "notes": ["The spectrum is that of independent particles, without local fields or spin–orbit coupling. The free electrons' damping isn't calculated, but taken as 0.1 eV. The transitions between bands are smeared by 0.1 eV, and their lifetimes, which would smooth peaks and dips, are left out.", "A reflectance is a flat surface's at normal incidence, and the colour is that of its mirror reflection in daylight. They and ε are means over polarisations. The film is free-standing and has that mean ε, and the sunlight is AM1.5G. The sphere is far smaller than the wavelength, and a value for a range is a mean over photon energy.", "The lowest plasmon is taken as the first energy at which ε₁ rises through zero with an ε₂ under 2, or under 5 if that zero is sharp. The strongest peak of energy loss can lie far higher. Over 8 eV ε₁ often grazes zero, so the plasmon can be many eV wide, and another zero could have counted. Its energy hasn't been tested against measurement."], "caution": "Some of these results are doubtful; see the notes after them.", "values": {"unscreened_plasma_energy_of_free_electrons_eV": 3.98, "least_unscreened_plasma_energy_over_polarisations_eV": 1.9, "polarisation_of_plasmon_and_onset": "along c", "lowest_plasmon_eV": 13.83, "interband_onset_eV": null, "reflectance_percent": {"450 nm": 45, "550 nm": 51, "633 nm": 53, "650 nm": 54}, "permittivity_at_633_nm": {"ε1": 4.1, "ε2": 23}, "interband_ε2": {"0.5 eV": 29, "0.75 eV": 27, "1 eV": 22, "1.25 eV": 22, "1.5 eV": 27, "2 eV": 22, "3 eV": 18, "5 eV": 14}, "colour_CIELAB": {"L*": 76, "a*": 1, "b*": 6, "C*": 6}, "sunlight_absorbed_by_an_opaque_piece_percent": 46, "daylight_through_a_10_nm_film_percent": 23, "width_of_hyperbolic_range_eV": 0.0, "absorption_of_a_small_sphere_in_water_um2_per_um3": {"400 to 700 nm": 12, "700 to 1350 nm": 4.6}, "mean_interband_ε2_from_800_to_2500_nm": 25}, "structure": {"cell": {"a": 9.179, "c": 3.192}, "sites": [["Zr", "4g", 0.1754, 0.6754, 0], ["Rh", "2c", 0, 0.5, 0.5], ["Rh", "8j", 0.0705, 0.2171, 0.5], ["Ga", "2a", 0, 0, 0], ["B", "4g", 0.3768, 0.8768, 0]], "relaxed_in": "r²SCAN", "starting_structure": "a calculated one from the Alexandria database"}, "ground_state": {"method": "r²SCAN", "program": "dft", "energy_above_hull_meV_per_atom": 15, "magnetic_order": "none"}, "notes_on_the_results": {"notes": ["The free electrons' plasma energy is 3.98 eV (1.9 across c and 6.4 along c). The plasmon is given for light polarised along c, where the crystal conducts best. That polarisation's ε₁ first rises through zero at 1.62 eV, but with an ε₂ of 18 that is too damped to count as a plasmon. The lowest zero that is sharp, or has little loss, is the plasmon at 13.83 eV.", "Up to 8 eV, the mean ε₂ of the transitions between bands has a local peak of 27 at 1.5 eV. For light polarised along c, the ε₂ of the transitions between bands is already over 1 at 0.3 eV, the lowest energy that is looked at, so no onset is given. A clear window, in which it stays under 1 just above the plasmon, is looked for only where the plasmon lies under 5 eV.", "The absorption of a small sphere of it in water has no strong, clear peak between 0.5 and 5 eV, but rises to 37 μm² per μm³ by 5 eV. The sphere's plasmon needs ε₁ near −3.5 and a small ε₂.", "From 0.3 eV, the lowest energy that is looked at, to 1.61 eV, ε₁ is negative for one polarisation and positive for another, and that is the widest of several such stretches. But to count as hyperbolic it has to be larger in size than ε₂ in both, and no such range is 0.05 eV wide. Within that stretch it comes nearest at 1.11 eV, where ε is 18 + 25i across c and −12 + 17i along c.", "Its free electrons move almost only along one direction. Such a metal often opens a gap by a Peierls distortion, which needs a larger cell or less symmetry than the relaxation allows."]}, "run_times": {"this_property": ["r²SCAN single point with independent-particle optics (20 atoms, 224 k-points, 112-point k-mesh for the optics, 288 bands, k·p interpolation between the k-points): 8.2 min on 4 vCPUs (Intel Xeon)."]}}